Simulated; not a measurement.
{"formula": "Fe5O3F7", "space_group": "C2", "property": "refractive index and optical absorption", "method": {"name": "r²SCAN+U by independent particles, moved to HSE06's gap, without excitons, local fields, phonons or spin–orbit coupling", "program": "dft", "known_error": "We have no test on magnets, and in our tests on 54 other crystals with direct gaps over 1.2 eV, it missed the refractive index measured below the gap by 3% on average."}, "notes": ["In a magnet one shift for all transitions is crude, and those within an ion's own shell, which colour many such crystals, are missing.", "The onsets share the error of HSE06's gap. In our tests on 44 magnetic insulators of 3d metals, HSE06 missed the measured gap, mostly an edge of absorption, by 0.7 eV on average, and was usually too wide.", "Coordinates of k are in the reciprocal axes of the conventional cell.", "The remaining notes are on the crystal's structure and ground state.", "In our tests on five chlorides and bromides, the gap in r²SCAN with a U was up to 1.5 eV too narrow. We have tested no fluoride, whose gap may be several eV too narrow.", "r²SCAN+U can choose the wrong magnetic order, or give one to a crystal that really has none."], "caution": "Some of these results are doubtful; see the notes after them.", "structure": {"cell": {"a": 6.592, "b": 6.731, "c": 15.509, "beta": 90.25}, "sites": [["Fe", "2a", 0, 0, 0], ["Fe", "2b", 0, 0.526, 0.5], ["Fe", "4c", 0.0014, 0.0028, 0.8005], ["Fe", "4c", 0.0011, 0.976, 0.394], ["Fe", "4c", 0.0358, 0.5087, 0.6937], ["Fe", "4c", 0.0366, 0.4998, 0.1014], ["O", "4c", 0.0061, 0.6874, 0.5999], ["O", "4c", 0.173, 0.0008, 0.9007], ["O", "4c", 0.1889, 1.0003, 0.2901], ["F", "2a", 0, 0.2955, 0], ["F", "2a", 0, 0.7048, 0], ["F", "4c", 0.0048, 0.3015, 0.7941], ["F", "4c", 0.0045, 0.7014, 0.7955], ["F", "4c", 0.0073, 0.2972, 0.5993], ["F", "4c", 0.203, 0.9912, 0.501], ["F", "4c", 0.2148, 0.001, 0.0991], ["F", "4c", 0.2204, 0.9984, 0.71]], "relaxed_in": "r²SCAN+U (U = 2.5 eV on Fe)", "starting_structure": "a calculated one from the Materials Project"}, "values": {"refractive_index_at_long_wavelengths": 1.92, "electronic_permittivity": 3.7, "refractive_index_at_589_nm": 2.0, "refractive_index_at_589_nm_by_polarisation": {"along b": 1.87, "at 43° from c": 1.99, "at 43° from a": 2.12}, "birefringence_at_long_wavelengths": 0.272, "birefringence_at_589_nm": 0.252, "abbe_number": null, "onset_of_direct_absorption_at_1_per_μm_eV": 1.51, "onset_above_band_gap_eV": 0.11, "onset_of_direct_absorption_at_10_per_μm_eV": 3.02, "direct_absorption_at_589_nm_per_μm": 0.88, "efficiency_of_an_ideal_solar_cell_0.5_μm_thick_by_direct_absorption_percent": 18.2}, "ground_state": {"method": "r²SCAN+U", "program": "dft", "energy_above_hull_meV_per_atom": 43, "magnetic_order": "ferrimagnetic"}, "notes_on_the_results": {"notes": ["Every transition is moved up by 0.53 eV, which makes the least direct gap 1.41 eV, as in HSE06. That is also its band gap, to within 0.02 eV.", "The transition across r²SCAN+U's least direct gap, at the zone-boundary point k = (0, 1, 0), is forbidden or nearly so: its Kane energy 2|p|²/m is under 0.01 eV. No transition at that point up to 3.0 eV higher has a mean Kane energy of 1 eV.", "Some polarisation reaches 1 per μm at 1.49 eV, but from 2.25 to 2.83 eV none does, and only at 2.93 eV do they all. The first polarisation lies at 3° from c and the last along a, 85° apart. In between, the strongest absorption falls back to 0.01 per μm, at 2.59 eV.", "Up to 8 eV, the mean ε₂, smoothed by 0.1 eV, has peaks of 0.83 at 1.7 eV, 2.7 at 3.5 eV and 2.3 at 6.8 eV.", "Light of 589 nm lies above the direct gap, so the index there is the real part of a complex one, which we haven't tested and which can change fast with the wavelength. The mean index rises by 0.1979 from 656 to 486 nm, for an Abbe number of 5.0, which doesn't count, since the crystal absorbs at or near those wavelengths.", "Sunlight (AM1.5G) offers 32.7 mA/cm² above the band gap of 1.40 eV, of which a film 500 nm thick on a mirror, with no reflection at its front, absorbs 18.1. With only the radiative loss of a perfect absorber with that gap, a film's efficiency would be 18.2%.", "A weaker band lies below the main absorption, and the onset at 1 per μm may be either's."]}, "run_times": {"this_property": ["HSE06 single point with band energies (30 atoms, 30 k-points, bands at 4 k-points, spin-polarised): 3.4 min on 16 vCPUs (AMD EPYC).", "r²SCAN+U single point with independent-particle optics (30 atoms, 120 k-points, 60-point k-mesh for the optics, 277 bands, k·p interpolation between the k-points, spin-polarised): 5.5 min on 16 vCPUs (Intel Xeon).", "r²SCAN+U single point with independent-particle optics (30 atoms, 120 k-points, 1 k-point for the optics, 88 empty bands, spin-polarised): 2.6 min on 16 vCPUs (AMD EPYC).", "Together these used 3.1 vCPU-hours."]}}